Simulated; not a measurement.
{"formula": "SrAu5Al3", "space_group": "Cmcm", "property": "plasma frequency and Fermi velocity", "method": {"name": "r²SCAN", "program": "The DFT code and BoltzTraP2 26.3.1", "known_error": "In our tests on 28 metals, its plasma frequencies missed the measured ones by 13% in the median and were mostly too high, most of all in the magnets Fe and FeSn, at 1.7 and 2.6 times the measured."}, "notes": ["BoltzTraP2 interpolated the bands from 4928 irreducible k-points. The sums over the Fermi surface are at 300 K, without spin–orbit coupling. The plasma frequency is Drude's, unscreened. All electrons are taken to have one mean free path λ, which isn't calculated. Correlations that make electrons heavier are left out."], "values": {"plasma_frequency_eV": 4.28, "rms_fermi_velocity_1e5_m_per_s": 6.32, "resistivity_times_mean_free_path_1e-16_ohm_m2": 17.8, "lowest_plasma_frequency_eV": 3.77, "highest_plasma_frequency_eV": 5.05, "resistivity_times_mean_free_path_along_best_axis_1e-16_ohm_m2": 13.2, "resistivity_times_mean_free_path_along_worst_axis_1e-16_ohm_m2": 22.5}, "structure": {"cell": {"a": 4.069, "b": 13.308, "c": 13.446}, "sites": [["Sr", "4c", 0, 0.17, 0.25], ["Au", "4a", 0, 0, 0], ["Au", "8f", 0, 0.1991, 0.5852], ["Au", "8f", 0, 0.474, 0.1496], ["Al", "4c", 0, 0.8955, 0.25], ["Al", "8f", 0, 0.3748, 0.5265]], "relaxed_in": "r²SCAN", "starting_structure": "a calculated one from the Alexandria database"}, "ground_state": {"method": "r²SCAN", "program": "dft", "energy_above_hull_meV_per_atom": 47, "magnetic_order": "none"}, "notes_on_the_results": {"notes": ["The plasma frequency is 5.05 eV along a, 3.91 along b and 3.77 along c, with a root mean square of 4.28. On their own k-mesh, these sums have 0.36 states per eV and atom at the Fermi level.", "The resistivity times λ is 13.2 × 10⁻¹⁶ Ω m² along a, 20.7 along b and 22.5 along c, with a harmonic mean of 17.8."]}, "run_times": {"this_property": ["r²SCAN single point with band energies, 20 runs (18 atoms, 180 k-points): from 23 s (bands at 124 k-points) to 1.9 min (bands at 320 k-points) on 16 vCPUs (Intel Xeon), summing to 19 min.", "BoltzTraP2, band interpolation and Boltzmann transport, 5 runs (18 atoms, 9 bands): from 4 s (50 irreducible k-points) to 18 s (1,776 irreducible k-points) on 4 vCPUs (Intel Xeon), summing to 42 s.", "BoltzTraP2, band interpolation and Boltzmann transport (18 atoms, 9 bands, 4,928 irreducible k-points): 73 s on 32 vCPUs (Intel Xeon).", "Together these used 5.9 vCPU-hours."]}}